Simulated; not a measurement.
{"material": "amorphous SiO₂/largely crystalline HfO₂ with an oxide layer of 75% Ac and 25% Y", "family": "dipole layers between amorphous silica and largely crystalline hafnia", "design": {"dopant": "Y", "codopant": "Ac", "share": 75}, "added_cations_1e14_per_cm2": {"Ac": 5.44, "Y": 1.81}, "method": "Learned potentials made this structure. NEP89 quenched the two films, and PET-MAD relaxed them, and then, with every mass set to 25 u, melted the middle of the stack at 5000 K, held it at 3200 K for 4.5 ps, cooled it to 1400 K in 9 ps and then to 100 K, and relaxed it. r²SCAN at 500 eV (PAW, Γ point, dipole correction) then relaxed it for up to 12 steps, towards 0.12 eV/Å. Atoms tagged 0 stayed where the potentials put them, and those tagged 2 moved as one body. The undoped stacks' and crystalline oxides' values were calculated beforehand in the DFT code, with the same PAW files. A threshold shift is the vacuum step of a blank, which is the same stack with a layer of HfO₂, less this stack's.", "check_against_measurements": "This method missed its check: for six elements, differences between mean shifts were 0.32 V off, where 0.25 was allowed and predicting no change gives 0.44. That supports a large change's direction, and not its size. The other quantities are unchecked. No measured shift was compared for Ac. Measured with Y alone, in other stacks: −0.14 V for 0.1 nm of its oxide, and −0.22 V for 0.7 nm (Zheng et al., IEEE Transactions on Electron Devices, 2022).", "limits": "There is no silicon channel, gate metal or fixed charge, and the layer was put at the interface by hand. The potentials have no explicit long-range electrostatics. PET-MAD's energies favour large dipoles more than r²SCAN's do, so it probably exaggerates differences between layers. The slab's free faces can set its gap. The melt's height is fixed by an assumed volume for each oxide, which the added thickness mostly repeats.", "note": "This is one small glass. Its step scatters from glass to glass by 0.6 to 1.2 V, depending on the layer, so only the mean of many is a prediction. A state's shares are as the DFT code divides it among the atoms, and another division would give other shares.", "zero_of_the_shifts": "The blank only adds HfO₂ to HfO₂, which should shift nothing, yet its vacuum step lies 0.26 ± 0.05 V from that of the stack with no layer, for an unknown cause. So the zero of these shifts is unsure by about that much, and those from the blank were mostly more negative than the measured ones.", "threshold_shift_of_all_cells_V": {"mean": -0.555, "standard_error": 0.07, "cells": 128, "mean_from_the_stack_with_no_layer": -0.291}, "r2SCAN": {"vacuum_step_hafnia_less_silica_eV": -2.066, "slab_gap_eV": 3.617, "highest_filled_state_shares": {"Si": 0.02, "O": 0.95, "Hf": 0.0, "Y": 0.01, "Ac": 0.02}, "lowest_empty_state_shares": {"Si": 0.0, "O": 0.4, "Hf": 0.59, "Y": 0.0, "Ac": 0.01}, "threshold_shift_V": 0.283, "largest_force_left_eV_per_angstrom": 0.119, "dopants": {"Ac": {"effective_coordination_number": 5.77, "oxygen_bond_angstrom": 2.542, "share_of_its_oxygens_on_Si": 0.48, "share_of_its_oxygens_on_Hf": 0.52}, "Y": {"effective_coordination_number": 4.67, "oxygen_bond_angstrom": 2.258, "share_of_its_oxygens_on_Si": 0.5, "share_of_its_oxygens_on_Hf": 0.4}}, "Si_O_Si_bridges": 40, "oxygens_on_one_Si": 16, "O_O_bonds": 0}, "structure_from_the_learned_potentials": {"cell_angstrom": [10.5, 10.5, 30.0], "elements": "Si Si Si O O Si O Si O O O O O Si O Si O Si O O O Si O O Si O O O O O Si Si Si O Si Si O Si O O O O Si O Si O O O O O Si Si O O O Si Si O O O Si O O Si O O O O O O O O O O Hf O Hf Hf Hf O O Hf O O O O O O Hf Hf O Hf Hf O O Hf Hf O O Hf Hf Hf O O O Hf O Hf O Hf Hf O O O O O Hf O O Hf O O O O O O O O O O Hf O O O O O Hf O O Hf O O O Hf Y O Ac O O O Ac Ac Y Ac O O O O O Ac O Ac O O", "tags": "01111111100001010101110111110010001100111110011111000000000100001001011121112222112112211221212212122121211122121112112211112121121122212122222111111111111111111111", "positions_angstrom": [[6.223, 4.49, 6.731], [6.03, 4.437, 9.87], [8.224, 2.464, 10.812], [5.176, 0.063, 13.471], [2.396, 10.33, 13.466], [1.172, 5.384, 11.325], [0.991, 4.658, 9.845], [0.808, 10.057, 13.289], [10.303, 5.758, 12.086], [4.187, 0.811, 6.08], [7.568, 8.087, 6.182], [6.368, 3.982, 8.259], [7.666, 4.291, 5.983], [6.431, 10.391, 14.502], [9.73, 7.758, 7.663], [3.701, 0.813, 13.643], [4.166, 2.169, 8.275], [8.982, 1.552, 13.658], [9.373, 4.705, 7.918], [8.7, 2.428, 12.352], [3.567, 2.228, 12.892], [3.326, 7.584, 11.271], [4.89, 8.663, 6.536], [0.435, 9.469, 11.76], [1.884, 2.53, 17.407], [6.575, 5.993, 10.371], [7.918, 0.277, 13.862], [6.666, 8.919, 10.736], [3.679, 10.112, 8.374], [10.27, 10.38, 7.391], [7.206, 10.175, 9.668], [9.988, 9.17, 8.405], [6.169, 7.696, 6.991], [6.127, 0.39, 8.556], [5.998, 7.508, 10.08], [4.888, 1.971, 15.951], [9.416, 6.224, 5.634], [9.2, 7.764, 6.129], [9.431, 3.079, 9.943], [2.014, 4.351, 12.257], [4.011, 7.062, 12.619], [1.621, 0.91, 10.392], [1.511, 9.828, 10.442], [8.571, 9.499, 9.082], [10.389, 3.931, 8.93], [4.412, 7.404, 10.083], [7.772, 0.935, 10.516], [6.978, 3.466, 10.752], [1.975, 6.724, 10.967], [0.16, 8.91, 14.252], [9.216, 4.729, 6.287], [3.746, 9.859, 6.754], [6.428, 7.874, 8.615], [5.076, 3.48, 6.126], [2.205, 9.547, 6.213], [0.645, 10.102, 6.058], [0.906, 2.618, 6.388], [0.977, 9.071, 9.025], [0.717, 1.18, 5.586], [9.366, 6.453, 14.808], [3.995, 2.358, 6.654], [5.842, 6.102, 6.693], [2.51, 2.918, 6.262], [4.596, 0.791, 9.037], [4.478, 1.064, 10.572], [0.59, 2.769, 8.008], [10.373, 3.712, 5.711], [2.841, 9.11, 11.032], [10.183, 8.895, 5.363], [6.504, 8.9, 15.148], [2.46, 5.918, 14.915], [8.986, 2.614, 14.864], [9.666, 4.807, 22.815], [4.487, 3.425, 20.191], [8.003, 5.001, 19.242], [7.903, 8.68, 20.833], [0.917, 0.672, 23.108], [6.166, 8.581, 24.205], [2.662, 3.334, 24.208], [6.166, 10.054, 22.816], [7.802, 3.454, 20.576], [9.695, 2.362, 20.516], [6.165, 2.082, 22.623], [0.898, 3.539, 20.733], [4.44, 6.635, 20.904], [4.414, 2.038, 24.58], [0.916, 2.042, 24.58], [4.341, 0.943, 20.792], [6.114, 2.285, 20.567], [9.665, 3.336, 24.208], [2.667, 10.057, 22.822], [9.688, 7.634, 20.575], [6.162, 3.333, 24.207], [7.873, 6.15, 20.982], [0.916, 7.29, 24.581], [9.669, 8.585, 24.209], [4.424, 0.14, 18.742], [2.666, 2.085, 22.622], [2.99, 9.314, 19.544], [4.415, 0.671, 23.107], [4.413, 5.919, 23.101], [7.89, 10.094, 19.406], [6.169, 7.331, 22.618], [0.916, 8.721, 20.753], [7.911, 2.038, 24.579], [0.992, 10.039, 19.171], [6.976, 3.925, 17.934], [2.585, 2.437, 20.476], [7.916, 7.288, 24.574], [0.915, 5.924, 23.105], [6.257, 7.452, 20.49], [0.912, 4.485, 24.634], [9.653, 3.81, 18.87], [0.99, 0.981, 20.853], [2.221, 3.619, 18.664], [4.414, 4.479, 24.629], [0.824, 5.143, 19.038], [3.71, 1.136, 15.238], [9.672, 2.087, 22.624], [2.666, 8.583, 24.207], [2.314, 1.209, 18.5], [2.614, 3.351, 16.237], [9.678, 9.03, 19.075], [7.944, 0.945, 21.042], [7.914, 4.48, 24.63], [5.809, 9.063, 19.289], [9.668, 10.057, 22.821], [2.585, 6.41, 18.805], [0.91, 6.217, 20.852], [6.165, 4.804, 22.815], [2.625, 7.537, 20.485], [6.617, 6.568, 18.679], [4.417, 7.286, 24.574], [2.664, 7.334, 22.621], [9.676, 7.336, 22.621], [9.547, 6.386, 18.951], [7.914, 5.919, 23.103], [7.717, 9.356, 17.465], [2.662, 4.807, 22.819], [7.915, 0.669, 23.108], [4.418, 9.728, 24.632], [7.914, 9.729, 24.633], [0.918, 9.733, 24.637], [5.94, 8.303, 17.071], [2.996, 2.595, 10.788], [4.536, 4.251, 10.43], [0.546, 4.53, 14.962], [9.528, 0.993, 18.997], [0.745, 5.811, 17.065], [10.484, 0.933, 13.542], [4.601, 4.554, 17.768], [8.386, 2.144, 17.065], [2.622, 7.302, 16.648], [9.691, 7.956, 16.684], [6.278, 1.055, 15.688], [1.219, 8.948, 17.415], [5.207, 3.488, 15.506], [0.377, 2.354, 16.926], [4.587, 1.905, 17.547], [9.18, 7.599, 12.852], [4.769, 6.732, 16.602], [4.085, 4.897, 13.527], [4.363, 9.43, 17.127], [6.428, 1.056, 18.98]]}, "structure_after_r2SCAN": {"cell_angstrom": [10.5, 10.5, 30.0], "elements": "Si Si Si O O Si O Si O O O O O Si O Si O Si O O O Si O O Si O O O O O Si Si Si O Si Si O Si O O O O Si O Si O O O O O Si Si O O O Si Si O O O Si O O Si O O O O O O O O O O Hf O Hf Hf Hf O O Hf O O O O O O Hf Hf O Hf Hf O O Hf Hf O O Hf Hf Hf O O O Hf O Hf O Hf Hf O O O O O Hf O O Hf O O O O O O O O O O Hf O O O O O Hf O O Hf O O O Hf Y O Ac O O O Ac Ac Y Ac O O O O O Ac O Ac O O", "tags": "01111111100001010101110111110010001100111110011111000000000100001001011121112222112112211221212212122121211122121112112211112121121122212122222111111111111111111111", "positions_angstrom": [[6.223, 4.49, 6.731], [6.001, 4.46, 9.846], [8.194, 2.474, 10.75], [5.122, 0.263, 13.399], [2.369, 10.491, 13.399], [1.1, 5.482, 11.305], [0.942, 4.735, 9.828], [0.784, 10.193, 13.252], [10.232, 5.946, 12.018], [4.187, 0.811, 6.08], [7.568, 8.087, 6.182], [6.368, 3.982, 8.259], [7.666, 4.291, 5.983], [6.365, 10.644, 14.435], [9.73, 7.758, 7.663], [3.651, 1.008, 13.539], [4.166, 2.169, 8.275], [8.96, 1.707, 13.603], [9.373, 4.705, 7.918], [8.728, 2.508, 12.255], [3.539, 2.39, 12.745], [3.344, 7.676, 11.221], [4.89, 8.663, 6.536], [0.398, 9.624, 11.718], [1.7, 3.02, 17.211], [6.529, 6.013, 10.364], [7.87, 0.457, 13.811], [6.656, 8.918, 10.736], [3.679, 10.112, 8.374], [10.27, 10.38, 7.391], [7.196, 10.174, 9.659], [9.988, 9.17, 8.405], [6.169, 7.696, 6.991], [6.127, 0.39, 8.556], [5.947, 7.522, 10.067], [4.781, 2.288, 15.813], [9.416, 6.224, 5.634], [9.2, 7.764, 6.129], [9.409, 3.06, 9.883], [1.854, 4.408, 12.254], [4.164, 7.239, 12.516], [1.614, 0.974, 10.277], [1.497, 9.901, 10.406], [8.571, 9.499, 9.082], [10.389, 3.931, 8.93], [4.359, 7.478, 9.968], [7.762, 0.928, 10.512], [6.94, 3.465, 10.706], [2.019, 6.758, 11.0], [0.18, 9.034, 14.215], [9.216, 4.729, 6.287], [3.746, 9.859, 6.754], [6.428, 7.874, 8.615], [5.076, 3.48, 6.126], [2.205, 9.547, 6.213], [0.645, 10.102, 6.058], [0.906, 2.618, 6.388], [0.977, 9.071, 9.025], [0.717, 1.18, 5.586], [9.098, 6.76, 14.677], [3.995, 2.358, 6.654], [5.842, 6.102, 6.693], [2.51, 2.918, 6.262], [4.596, 0.791, 9.037], [4.453, 1.098, 10.56], [0.59, 2.769, 8.008], [10.373, 3.712, 5.711], [2.809, 9.184, 11.018], [10.183, 8.895, 5.363], [6.436, 9.159, 15.083], [2.331, 6.283, 14.749], [8.889, 2.839, 14.727], [9.492, 5.404, 22.626], [4.277, 3.971, 20.009], [7.821, 5.526, 19.117], [7.737, 9.208, 20.673], [0.743, 1.269, 22.919], [5.992, 9.178, 24.016], [2.488, 3.931, 24.018], [5.992, 10.651, 22.626], [7.655, 4.023, 20.504], [9.525, 2.91, 20.322], [5.991, 2.679, 22.433], [0.738, 4.089, 20.537], [4.266, 7.18, 20.743], [4.24, 2.634, 24.391], [0.742, 2.639, 24.391], [4.191, 1.505, 20.644], [5.952, 2.872, 20.339], [9.492, 3.933, 24.018], [2.493, 10.654, 22.632], [9.524, 8.178, 20.375], [5.989, 3.93, 24.018], [7.703, 6.696, 20.816], [0.742, 7.887, 24.392], [9.495, 9.182, 24.02], [4.269, 0.62, 18.603], [2.492, 2.682, 22.433], [2.821, 9.846, 19.394], [4.241, 1.267, 22.918], [4.239, 6.516, 22.911], [7.731, 10.62, 19.249], [5.995, 7.928, 22.429], [0.751, 9.248, 20.558], [7.738, 2.635, 24.389], [0.825, 10.542, 18.954], [6.678, 4.364, 18.002], [2.398, 2.977, 20.272], [7.743, 7.884, 24.385], [0.741, 6.521, 22.915], [6.084, 7.995, 20.315], [0.738, 5.081, 24.444], [9.446, 4.351, 18.711], [0.806, 1.533, 20.686], [2.03, 4.139, 18.439], [4.24, 5.076, 24.439], [0.654, 5.696, 18.808], [3.615, 1.439, 15.107], [9.498, 2.684, 22.434], [2.492, 9.18, 24.018], [2.113, 1.73, 18.317], [2.519, 3.722, 16.026], [9.502, 9.57, 18.906], [7.783, 1.508, 20.872], [7.74, 5.077, 24.44], [5.618, 9.592, 19.195], [9.494, 10.654, 22.631], [2.386, 6.932, 18.609], [0.732, 6.758, 20.674], [5.991, 5.401, 22.626], [2.448, 8.055, 20.274], [6.485, 7.13, 18.502], [4.243, 7.882, 24.385], [2.49, 7.931, 22.431], [9.502, 7.933, 22.432], [9.373, 6.916, 18.771], [7.74, 6.516, 22.914], [7.512, 9.877, 17.355], [2.488, 5.404, 22.629], [7.741, 1.266, 22.918], [4.244, 10.324, 24.443], [7.74, 10.326, 24.444], [0.744, 10.33, 24.448], [5.759, 8.73, 16.986], [2.966, 2.672, 10.676], [4.491, 4.308, 10.357], [0.356, 4.906, 14.749], [9.338, 1.536, 18.815], [0.561, 6.318, 16.866], [10.448, 1.054, 13.555], [4.355, 5.008, 17.545], [8.144, 2.66, 16.918], [2.407, 7.774, 16.326], [9.458, 8.388, 16.49], [6.172, 1.359, 15.562], [1.039, 9.444, 17.264], [5.178, 3.79, 15.364], [0.184, 2.932, 16.753], [4.436, 2.315, 17.393], [9.032, 7.837, 12.67], [4.533, 7.221, 16.497], [3.954, 5.042, 13.439], [4.246, 9.933, 16.999], [6.275, 1.574, 18.834]]}, "run_times": ["melt and quench of 2 cells with the learned potential PET-MAD, 64 runs (164 atoms): 2,298 to 8,428 s each on 4 vCPUs (AMD EPYC, Intel Xeon).", "r²SCAN relaxation, 128 runs (164 atoms): 363 to 3,059 s each on 16 vCPUs (AMD EPYC, Intel Xeon).", "HSE06 single point, 4 runs (164 atoms): 1,008 to 1,417 s each on 16 vCPUs (AMD EPYC, Intel Xeon)."]}